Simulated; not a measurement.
{"material": "amorphous Al₈₉Si₁₁ oxynitride with 45% N", "family": "amorphous high-κ oxides", "design": {"base": "Al", "second": "Si", "second_percent": 11, "third": null, "third_percent": 0, "fourth": null, "fourth_percent": 0, "nitrogen": 45}, "nominal_atomic_percent": {"Al": 39.22, "N": 25.17, "O": 30.76, "Si": 4.85}, "method": "One cell of this glass, which learned potentials quenched from the melt and DFT then relaxed. One cell's values scatter about the glass's. Springs kept the hot anions from pairing. So fast a quench leaves more disorder than a real glass has, and the composition may really crystallise or unmix. VASP then calculated the cells in r²SCAN+rVV10 at one k-point, without spin. A cell counts as relaxed if no force is over 0.15 eV/Å. A learned potential proposes how the ions follow a strain or a field, and directions in which it slides are pinned. That can leave one cell's modulus a fifth too high. The moduli are Voigt's averages, an upper bound. Neighbours are counted within 1.32 times the cation's usual distance to its three nearest anions, and their means are over the cations. The mean bond length averages each kind of bond's median. The formation energy is from the elements' crystals and molecules, whose runs had their own cutoff and k-meshes, with no correction. The electrons' responses are plain r²SCAN's. The spectrum is of independent electrons on a finer mesh, with the empty bands raised by HSE06's shift. Tauc's line is fitted where α is 30,000 to 200,000 per cm, and no gap is given where it ends well below the cells' lowest transitions. The index is at 633 nm, from ε∞ in a finite field, with that spectrum's dispersion.", "check_against_measurements": {"summary": "Against measurements on dense films and bulk glasses of oxides and oxynitrides, this method's mean error, and its root-mean-square error in a change, were: density 1% low and 5% (45 cases); Young's modulus 18% low and 21% (29 cases); index 1% high and 3% (34 cases); dielectric constant κ 3% low and 37% (76 cases); Tauc gap 13% low and 23% (31 cases, and 1 with no value). Over amorphous materials of all sorts, they were 1% high and 2% for 50 bond lengths, and 1% high and 13% for 53 coordination numbers. No formation energy or thermal conductivity was compared.", "properties": {"density": {"bar": "met", "least_change_taken_as_resolved": "12%"}, "Young's modulus": {"bar": "missed, with an error in a change of 21% (23% among films), against a bar of 11% and 64% for predicting no change", "least_change_taken_as_resolved": "26%"}, "refractive index": {"bar": "missed, with an error in a change of 4.1% among films, against a bar of 3.5% and 19% for predicting no change", "least_change_taken_as_resolved": "7%"}, "dielectric constant κ": {"bar": "missed, with an error in a change of 37% (45% among films), against a bar of 15% and 90% for predicting no change", "least_change_taken_as_resolved": "57%"}, "Tauc gap": {"bar": "missed, with an error in a change of 23%, against a bar of 9% and 39% for predicting no change", "least_change_taken_as_resolved": "26%"}, "mean bond length": {"bar": "missed, with an error in a change of 2.7% among films, against a bar of 2% and 22% for predicting no change", "least_change_taken_as_resolved": "4%"}, "mean coordination number": {"bar": "missed, with an error in a change of 13% (15% among films), against a bar of 10% and 69% for predicting no change", "least_change_taken_as_resolved": "17%"}}}, "atoms_in_the_cell": {"Al": 40, "N": 26, "O": 31, "Si": 5}, "density_g_per_cm3": 3.075, "youngs_modulus_gpa": 188.946, "mean_coordination": 4.222, "mean_bond_length_angstrom": 1.831, "formation_energy_ev_per_atom": -2.272, "static_dielectric_constant": 10.368, "refractive_index": 1.864, "tauc_gap_ev": 4.358, "bulk_modulus_gpa": 137.288, "shear_modulus_gpa": 74.352, "electronic_dielectric_constant": 3.387, "hse06_gap_between_levels_at_gamma_ev": 3.879, "failures": [], "structure_from_the_learned_potential": {"cubic_cell_side_angstrom": 10.403, "positions_angstrom": {"Al": [[0.398, 1.556, 3.066], [6.04, 8.163, 0.76], [3.448, 4.747, 2.72], [0.882, 8.032, 9.946], [0.939, 6.448, 4.342], [7.091, 8.892, 6.119], [9.882, 8.864, 4.373], [5.344, 7.435, 8.073], [1.993, 3.656, 4.7], [1.768, 3.578, 0.461], [6.654, 5.667, 2.903], [3.056, 9.798, 7.564], [6.653, 0.59, 3.813], [9.589, 4.371, 1.949], [7.008, 3.101, 6.224], [0.984, 0.515, 0.773], [1.185, 0.449, 5.917], [6.59, 5.997, 5.887], [3.281, 1.651, 2.264], [9.468, 2.859, 7.328], [7.235, 2.418, 9.477], [8.618, 7.397, 8.318], [9.491, 6.873, 2.259], [4.276, 10.342, 4.805], [8.348, 0.628, 6.392], [3.8, 1.819, 9.464], [3.287, 9.304, 0.189], [9.0, 9.208, 1.42], [4.996, 3.796, 0.887], [3.521, 7.428, 5.713], [2.029, 9.194, 3.265], [9.026, 2.885, 4.503], [10.353, 5.36, 9.212], [7.106, 9.772, 9.062], [0.784, 7.58, 6.856], [0.022, 10.07, 8.234], [5.715, 0.683, 1.084], [4.968, 2.89, 3.803], [1.799, 3.819, 8.029], [3.98, 2.428, 6.576]], "N": [[6.021, 9.41, 4.706], [4.527, 5.857, 8.668], [9.257, 2.767, 2.705], [5.366, 4.346, 2.641], [7.08, 7.335, 7.123], [4.423, 2.014, 0.793], [1.544, 2.087, 1.598], [7.18, 0.898, 2.115], [5.068, 6.717, 5.12], [0.068, 7.102, 8.475], [9.819, 0.394, 1.699], [7.658, 1.67, 5.013], [2.716, 7.587, 10.242], [4.647, 2.874, 8.223], [3.254, 0.735, 6.211], [3.174, 3.053, 3.503], [0.813, 10.364, 4.159], [3.55, 8.692, 4.2], [4.813, 1.05, 3.421], [10.072, 1.105, 7.015], [8.13, 5.508, 1.644], [6.379, 4.064, 9.937], [1.317, 9.335, 7.034], [0.96, 9.858, 9.769], [0.05, 3.999, 8.108], [3.309, 4.783, 0.811]], "O": [[0.506, 2.684, 4.613], [10.04, 7.787, 0.836], [2.241, 5.306, 3.92], [6.089, 6.468, 0.365], [8.585, 2.382, 0.168], [2.544, 3.534, 6.41], [8.805, 9.204, 8.592], [7.748, 2.388, 7.787], [0.95, 7.832, 3.229], [6.949, 10.253, 7.273], [6.371, 4.636, 7.102], [5.909, 7.432, 2.639], [0.257, 4.607, 0.526], [7.372, 5.428, 4.46], [7.563, 9.017, 0.482], [5.322, 2.942, 5.528], [3.572, 0.056, 9.16], [8.674, 9.487, 5.533], [10.2, 5.542, 3.194], [2.0, 6.652, 5.97], [2.198, 2.643, 9.36], [10.148, 7.377, 5.398], [8.714, 3.772, 5.955], [6.466, 0.865, 9.799], [2.418, 10.033, 1.7], [1.986, 5.273, 9.057], [5.814, 8.562, 9.287], [8.804, 8.346, 3.0], [8.416, 5.907, 9.378], [4.871, 9.482, 1.063], [4.049, 8.352, 7.17]], "Si": [[3.229, 6.003, 9.858], [8.595, 1.612, 1.608], [7.322, 5.48, 0.123], [5.217, 8.023, 4.019], [5.384, 4.398, 8.436]]}}, "structure_relaxed_by_dft": {"cubic_cell_side_angstrom": 10.395, "positions_angstrom": {"Al": [[0.401, 1.538, 3.043], [6.029, 8.15, 0.762], [3.473, 4.748, 2.732], [0.89, 8.041, 9.92], [0.945, 6.42, 4.366], [7.048, 8.899, 6.129], [9.824, 8.893, 4.401], [5.315, 7.426, 8.07], [2.006, 3.645, 4.697], [1.773, 3.581, 0.471], [6.681, 5.671, 2.896], [3.035, 9.793, 7.562], [6.639, 0.582, 3.813], [9.568, 4.378, 1.966], [7.004, 3.11, 6.204], [0.997, 0.518, 0.748], [1.176, 0.456, 5.89], [6.574, 5.996, 5.887], [3.294, 1.656, 2.261], [9.467, 2.862, 7.324], [7.225, 2.407, 9.457], [8.6, 7.399, 8.317], [9.669, 6.92, 2.305], [4.246, 10.323, 4.788], [8.302, 0.657, 6.423], [3.823, 1.817, 9.454], [3.31, 9.297, 0.186], [8.976, 9.2, 1.411], [5.006, 3.801, 0.887], [3.496, 7.411, 5.715], [1.994, 9.145, 3.221], [9.032, 2.871, 4.504], [10.346, 5.367, 9.23], [7.072, 9.757, 9.059], [0.772, 7.582, 6.855], [0.007, 10.076, 8.208], [5.716, 0.681, 1.094], [4.985, 2.887, 3.797], [1.791, 3.822, 8.033], [3.973, 2.428, 6.567]], "N": [[5.995, 9.395, 4.698], [4.52, 5.84, 8.656], [9.254, 2.753, 2.706], [5.386, 4.342, 2.641], [7.059, 7.334, 7.126], [4.436, 2.019, 0.796], [1.559, 2.081, 1.593], [7.187, 0.873, 2.12], [5.046, 6.705, 5.123], [0.061, 7.103, 8.469], [9.82, 0.39, 1.675], [7.633, 1.682, 5.003], [2.72, 7.59, 10.22], [4.679, 2.858, 8.208], [3.232, 0.733, 6.195], [3.192, 3.059, 3.497], [0.79, 10.318, 4.135], [3.514, 8.66, 4.185], [4.804, 1.04, 3.409], [10.06, 1.112, 6.991], [8.139, 5.517, 1.645], [6.385, 4.06, 9.926], [1.301, 9.334, 7.01], [0.968, 9.868, 9.724], [0.042, 3.984, 8.149], [3.317, 4.784, 0.818]], "O": [[0.529, 2.652, 4.6], [10.049, 7.802, 0.816], [2.259, 5.306, 3.921], [6.078, 6.458, 0.365], [8.572, 2.376, 0.16], [2.533, 3.53, 6.419], [8.778, 9.213, 8.564], [7.745, 2.36, 7.763], [0.952, 7.734, 3.144], [6.894, 10.256, 7.278], [6.385, 4.635, 7.096], [5.9, 7.423, 2.635], [0.273, 4.63, 0.561], [7.371, 5.444, 4.465], [7.552, 8.996, 0.46], [5.311, 2.957, 5.523], [3.58, 0.06, 9.15], [8.63, 9.502, 5.554], [10.183, 5.5, 3.251], [1.978, 6.628, 5.983], [2.234, 2.662, 9.355], [10.147, 7.402, 5.379], [8.729, 3.768, 5.952], [6.46, 0.861, 9.801], [2.406, 10.002, 1.676], [1.976, 5.28, 9.052], [5.777, 8.549, 9.287], [8.824, 8.348, 2.999], [8.407, 5.908, 9.369], [4.874, 9.476, 1.079], [4.018, 8.341, 7.17]], "Si": [[3.227, 5.999, 9.857], [8.592, 1.603, 1.601], [7.324, 5.478, 0.134], [5.191, 8.005, 4.017], [5.389, 4.39, 8.426]]}}, "run_times": ["melt and quench on the learned potential PET-MAD-S 1.6 (with VASP's single points, to correct its pressure), 6 runs (100 to 102 atoms): 7,725 to 9,375 s each on 4 vCPUs (AMD EPYC).", "r²SCAN+rVV10 relaxation in VASP, 6 runs (100 to 102 atoms): 278 to 543 s each on 16 vCPUs (AMD EPYC).", "r²SCAN response to a field in VASP, 4 runs (100 to 102 atoms): 643 to 919 s each on 16 vCPUs (AMD EPYC).", "r²SCAN+rVV10 force constants in VASP, 4 runs (100 to 102 atoms): 353 to 918 s each on 16 vCPUs (AMD EPYC).", "r²SCAN+rVV10 elastic constants in VASP, 6 runs (100 to 102 atoms): 479 to 974 s each on 16 vCPUs (AMD EPYC, Intel Xeon).", "HSE06 levels in VASP, 4 runs (100 to 102 atoms): 74 to 108 s each on 16 vCPUs (AMD EPYC, Intel Xeon).", "r²SCAN optical spectrum in VASP, 4 runs (100 to 102 atoms): 295 to 446 s each on 16 vCPUs (AMD EPYC, Intel Xeon)."]}